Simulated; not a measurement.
{"formula": "H2S", "space_group": "Pbcm", "property": "orbital make-up of the electronic states", "method": {"name": "r²SCAN+rVV10, with Löwdin's projections of the states", "program": "our DFT code", "known_error": "In our tests on 61 crystals, our DFT code and VASP agreed within 0.05 eV on a centre and 1 point on a share nine times in ten, but another choice of orbitals often changes a share by 10 to 60% of itself, and typically moves a centre by 0.1 eV, or by 0.3 for an early metal's d and 0.7 for a metal's p."}, "notes": ["Our DFT code projects the states on free atoms' orbitals, made orthogonal by Löwdin's method, and our own script averages over energy, so counts and shares are approximate.", "A shell's centre is the mean energy of the middle 80% of its filled states, over all its element's atoms, and its marks are the means around their 10% and 90% points. Its count includes its share of the bonds, so a formally empty shell has one too.", "Energies are from the valence-band top, and states are counted down to −12 eV, or −17 for S 3p. A shell may have gaps between its marks, so its centre is a mean and needn't be a level. Weight in a distant band can pull a mark far out, and the centre too.", "The shares of the highest filled and the lowest empty state are means over any states that are degenerate with them. Those within 0.3 eV can differ, since a flatter band nearby can outweigh that state.", "The rest of the states lies in shells that aren't named, such as most elements' outer s, or in no orbital, as between the atoms.", "The remaining notes are on the crystal's structure and ground state.", "In a crystal of molecules, the gap in r²SCAN+rVV10 was typically 35 to 45% narrower than by G₀W₀ in our tests."], "values": {"filled_shells": {"H 1s": {"electrons_per_atom": 0.6, "centre_eV": -4.83, "lower_mark_eV": -5.4, "upper_mark_eV": -3.0}, "S 3p": {"electrons_per_atom": 4.5, "centre_eV": -2.39, "lower_mark_eV": -5.3, "upper_mark_eV": -0.2}}, "shares_within_0.3_eV_of_the_valence_band_top_percent": {"S 3p": 98, "H 1s": 1, "the rest": 1}, "shares_within_0.3_eV_of_the_conduction_band_bottom_percent": {"H 1s": 41, "S 3p": 36, "the rest": 23}, "shares_of_the_highest_filled_state_percent": {"S 3p": 99, "the rest": 1}, "shares_of_the_lowest_empty_state_percent": {"H 1s": 40, "S 3p": 38, "the rest": 22}}, "structure": {"cell": {"a": 4.008, "b": 12.934, "c": 6.495}, "sites": [["H", "4d", 0.1852, 0.2209, 0.25], ["H", "4d", 0.2025, 0.0677, 0.25], ["H", "8e", 0.3177, 0.6237, 0.598], ["S", "4d", 0.0363, 0.6416, 0.25], ["S", "4d", 0.4591, 0.3953, 0.25]], "relaxed_in": "r²SCAN+rVV10", "starting_structure": "a calculated one from the Materials Project"}, "ground_state": {"method": "r²SCAN+rVV10", "program": "our DFT code", "energy_above_hull_meV_per_atom": 0, "magnetic_order": "none"}, "run_times": {"this_property": ["Our DFT code, r²SCAN+rVV10 single point with density of states (24 atoms, 72 k-points, 630-point k-mesh for the density of states): 20 s on 16 vCPUs (Intel Xeon)."]}}